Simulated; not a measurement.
{"formula": "MoHS", "space_group": "P2_1/m", "property": "band gap", "method": {"name": "HSE06, without phonons or spin–orbit coupling", "program": "dft", "known_error": "In our tests HSE06 closed several narrow gaps, of up to 0.3 eV, and an optical one of 0.75 eV. A zero can also be false where the real crystal has a lower symmetry."}, "notes": ["The calculation keeps the crystal's symmetry, so it could miss a gap that needs orbitals or charges to order, or atoms to pair."], "structure": {"cell": {"a": 4.761, "b": 3.108, "c": 6.057, "beta": 105.3}, "sites": [["Mo", "2e", 0.2368, 0.25, 0.0186], ["H", "2e", 0.6464, 0.25, 0.151], ["S", "2e", 0.8211, 0.25, 0.704]], "relaxed_in": "r²SCAN+rVV10", "starting_structure": "a calculated one from the Alexandria database"}, "values": {"band_gap_eV": 0.0}, "ground_state": {"method": "r²SCAN+rVV10", "program": "dft", "energy_above_hull_meV_per_atom": 85, "band_gap_eV": 0.0, "magnetic_order": "none"}, "run_times": {"this_property": ["HSE06 single point with band energies (6 atoms, 180 k-points, bands at 8 k-points): 17 s on 16 vCPUs (Intel Xeon).", "HSE06 single point (6 atoms, 180 k-points): 12 s on 16 vCPUs (Intel Xeon).", "Together these used 7.7 vCPU-minutes."]}}